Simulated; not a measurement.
{"formula": "CaMg5Sb4", "space_group": "P-3m1", "property": "relaxed structure and formation energy", "method": {"name": "r²SCAN+rVV10", "program": "dft", "known_error": "On compounds with a large volume per atom in our tests, it missed measured formation enthalpies by 0.06 eV per atom and volumes by 1.7% on average. Its competing phases and elements may have used one too. Put on one zero, their energies agreed within 0.13 meV per atom in nine of ten, but about one magnetic run in fifty ended in another state."}, "notes": ["A learned potential took the relaxation's first steps, and DFT finished it. No distortion of lower symmetry was looked for, except any that an order of spins or orbitals brings, so the crystal may be unstable against one.", "The values with spin–orbit coupling rest on a further run, with no atom moved. All the others leave it out.", "The hull is built from a list of measured and predicted phases of these elements, in the same method. Most of those were relaxed by a learned potential and then loosely by DFT, which in a few left the potential's cell as it was.", "A label such as Mg1 counts that element's sites, in the structure's order.", "The formation energy is relative to fcc Ca, hcp Mg and rhombohedral Sb.", "Our list of phases has no other structure of this formula, so none was compared.", "Without spin–orbit coupling, a narrow gap in r²SCAN+rVV10 of a compound of Sb, Te, Hg or Tl can be too wide as well as too narrow.", "With spin–orbit coupling a gap in r²SCAN+rVV10 is usually too narrow, so it needn't be nearer the real one than the gap without."], "structure": {"cell": {"a": 4.599, "c": 14.75}, "sites": [["Ca", "1a", 0, 0, 0], ["Mg", "1b", 0, 0, 0.5], ["Mg", "2d", "1/3", "2/3", 0.1907], ["Mg", "2d", "1/3", "2/3", 0.6769], ["Sb", "2d", "1/3", "2/3", 0.3889], ["Sb", "2d", "1/3", "2/3", 0.874]], "relaxed_in": "r²SCAN+rVV10", "before_relaxation": {"source": "a calculated one, made by putting other elements into a structure from the Materials Project or the Crystallography Open Database and relaxing it with the learned potential PET-OMat", "space_group": "P-3m1", "cell": {"a": 4.659, "c": 14.737}, "sites": [["Ca", "1a", 0, 0, 0], ["Mg", "1b", 0, 0, 0.5], ["Mg", "2d", "1/3", "2/3", 0.191], ["Mg", "2d", "1/3", "2/3", 0.676], ["Sb", "2d", "1/3", "2/3", 0.3914], ["Sb", "2d", "1/3", "2/3", 0.8747]]}}, "values": {"formation_energy_eV_per_atom": -0.682, "energy_above_hull_meV_per_atom": 5, "cohesive_energy_eV_per_atom": 2.93, "band_gap_eV": 0.75, "gap_is_direct": false, "least_direct_gap_eV": 1.79, "density_g_per_cm3": 3.99, "volume_Å3_per_atom": 27.02, "magnetic_order": "none", "formation_energy_with_spin_orbit_eV_per_atom": -0.681, "band_gap_with_spin_orbit_eV": 0.61, "least_direct_gap_with_spin_orbit_eV": 1.7, "dimensions_of_bonding": 3, "is_polar": false, "nearest_neighbours_Å": {"Mg–Sb": 2.82, "Ca–Sb": 3.24}, "neighbours": {"Ca": "6 Sb at 3.24 Å [octahedron]", "Mg1": "6 Sb at 3.12 Å [octahedron, angles 85 to 95°]", "Mg2": "4 Sb (3 at 2.82 and 1 at 2.92 Å) and 3 Mg at 3.30 Å", "Mg3": "4 Sb (3 at 2.83 and 1 at 2.91 Å) and 3 Mg at 3.30 Å", "Sb1": "7 Mg (3 at 2.83, 1 at 2.92 and 3 at 3.12 Å)", "Sb2": "4 Mg (3 at 2.82 and 1 at 2.91 Å) and 3 Ca at 3.24 Å"}, "shortest_distances_of_other_pairs_Å": {"Ca–Mg": 3.87}, "lowest_mixture_of_other_formulas": [{"formula": "Mg3Sb2", "space_group": "Ia-3", "share_of_atoms": 0.5, "formation_energy_eV_per_atom": -0.492, "structure_is_from": "the Materials Project"}, {"formula": "CaMg2Sb2", "space_group": "P-3m1", "share_of_atoms": 0.5, "formation_energy_eV_per_atom": -0.881, "structure_is_from": "the Materials Project"}], "energy_above_that_mixture_meV_per_atom": 5}, "notes_on_the_results": {"notes": ["The Mg₃Sb₂ in the mixture lies 7 meV per atom below its usual form, which is in space group P-3m1 (COD 1539534).", "No moments survive from a start with parallel spins.", "The band gap is indirect, from Γ to a point near k = (0, 0.48, 0.2). The least direct gap lies at a point near k = (0, 0.45, 0.2). Here k is in the reciprocal axes of the conventional cell."]}, "run_times": {"relaxation_and_ground_state": ["r²SCAN+rVV10 single point, 3 runs (10 atoms): from 11 s (72 k-points) to 17 s (192 k-points) on 4 vCPUs (AMD EPYC), summing to 42 s.", "r²SCAN+rVV10 relaxation (10 atoms, 98 k-points, 5 steps): 8 s on 16 vCPUs (AMD EPYC).", "r²SCAN+rVV10 single point with band energies (10 atoms, 144 k-points, bands at 69 k-points): 10 s on 16 vCPUs (AMD EPYC).", "r²SCAN+rVV10 single point with band energies, 3 runs (10 atoms, 144 k-points): from 13 s (bands at 30 k-points) to 19 s (bands at 13 k-points) on 4 vCPUs (AMD EPYC), summing to 48 s.", "r²SCAN+rVV10+SOC single point with band energies, 2 runs (10 atoms, 72 k-points): 6 s (with a search for the band edges over many further k-points) and 9 s (bands at 11 k-points) on 16 vCPUs (AMD EPYC).", "Together these used 15 vCPU-minutes."]}}